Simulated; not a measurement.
{"material": "amorphous B₀.₉Zn₀.₁O₁.₄₅ on Si", "family": "amorphous insulators on silicon, germanium and other cubic channels", "design": {"channel": "Si", "host": "B", "guest": "Zn", "share": 0.1, "nitrogen": 0}, "what": "one periodic stack of amorphous B₀.₉Zn₀.₁O₁.₄₅ and Si(001), with two interfaces", "formula": "Zn6B54O103Si88", "method": "A stack is periodic, with two abrupt interfaces on Si(001), and has no native oxide, interlayer, hydrogen or fixed charge. The insulator has just enough extra anions to take the electrons of the faces' cut bonds. The insulator was melted and quenched between the faces by the learned potential PET-MAD, with every mass set to 25 u, under restraints that keep the channel whole, its back bonds free of anions, the anions apart and the film unpolarised. Then r²SCAN relaxed it for up to about eight steps at one k-point, with the channel's inner planes held, and lined up the two sides by the potentials at their atoms. The insulator's edges are medians over 6 cells of the glass alone, which PET-MAD quenched and r²SCAN relaxed. They are from PBE0 with 1/ε∞ of exact exchange, in one snapshot of PET-MAD's zero-point and 300 K vibrations. The channel's edges are HSE06's at r²SCAN's lattice, with the valence edge raised as spin–orbit coupling raises r²SCAN's. The code is our DFT code, but for the channel's lattice and spin–orbit shift and the glass's ε∞, which are VASP's.", "check_against_measurements": {"summary": "This method failed its check, against internal photoemission from one group on 12 channels and photoemission from seven groups on silicon. Between channels, a change in the insulator's conduction edge over the channel's valence edge was 0.68 eV off (root mean square), where 0.5 was allowed and predicting no change gives 0.70. A change of insulator was 0.69 eV off for electrons, against 0.64, and 0.87 for holes, against 0.92. Without silica, both were about twice as far off as predicting no change. Against internal photoemission, the conduction edges of insulators other than silica lay 0.5 eV too low on silicon, on average, and 0.5 eV too high on germanium. Barriers for holes were 0.7 eV too high on average, and Al₂O₃'s and HfO₂'s on silicon 0.9 to 2.3 eV too high. Nine of the alloy channels weren't compared, SiGe among them. The channel's gap, which the barrier for electrons subtracts, is unchecked, as are the density, the permittivity and the bonds.", "properties": {}}, "caveats": ["The potential feels no long-range field, and it sets where the ions near the interface end up, and so the interface's dipole. Melting eight pairs again in r²SCAN moved their mean barriers by up to 0.7 eV, and the standard errors leave that out.", "A stack has a gap if r²SCAN gives it over 0.3 eV at its one k-point. The others are averaged in, and the mean is unsound if they are the majority.", "By our own rule, a cell is partly crystallised if its cations' strongest Bragg peak is over half a perfect crystal's. Glassy ones have 0.15 to 0.4 of it, and some lie between.", "The hybrid's gaps of these glasses can miss those of real films by about 2 eV either way. Silica's is 9.9 eV against a measured 8.9 (Afanas'ev and Stesmans, 2000)."], "this_stack": {"electron_barrier_ev": 3.333, "hole_barrier_ev": 4.863, "r2scan_gap_at_one_k_point_ev": 1.262}, "mean_of_all_stacks": {"electron_barrier_ev": 3.129, "hole_barrier_ev": 5.066, "percent_with_a_gap": 90.0}, "partly_crystallised": false, "strongest_bragg_peak_of_the_cations": 0.156, "mean_atom_of_the_channel_faces": {"bonds_to_insulator_anions": 2.0, "bonds_to_insulator_cations": 0.0, "bonds_along_the_face": 0.0, "share_with_under_four_bonds": 0.0}, "largest_force_left_ev_angstrom": 0.092, "quench_ps": 14.1, "structure_from_learned_potential": {"lattice_angstrom": [[10.88, 0.0, 0.0], [0.0, 10.88, 0.0], [0.0, 0.0, 37.625]], "sites_fractional": [["Si", 0.0134, 0.0075, 0.3576], ["Si", 0.2168, 0.2192, 0.3602], ["Si", 0.0135, 0.5144, 0.3613], ["Si", 0.2234, 0.7152, 0.3618], ["Si", 0.5276, 0.0307, 0.3615], ["Si", 0.7403, 0.2303, 0.3599], ["Si", 0.534, 0.5162, 0.3637], ["Si", 0.7289, 0.7332, 0.3615], ["Si", 0.1215, 0.3722, 0.3258], ["Si", 0.3746, 0.1257, 0.3263], ["Si", 0.1293, 0.8663, 0.3251], ["Si", 0.3775, 0.6154, 0.3285], ["Si", 0.6312, 0.3751, 0.3254], ["Si", 0.8732, 0.1185, 0.3232], ["Si", 0.6218, 0.8764, 0.3262], ["Si", 0.8734, 0.6258, 0.326], ["Si", 0.9975, 0.2494, 0.2889], ["Si", 0.2528, 0.9973, 0.2897], ["Si", 0.998, 0.7494, 0.2892], ["Si", 0.2514, 0.4962, 0.2903], ["Si", 0.4987, 0.2527, 0.2899], ["Si", 0.7469, 0.9951, 0.2884], ["Si", 0.4952, 0.7484, 0.2908], ["Si", 0.7523, 0.5002, 0.289], ["Si", 0.125, 0.125, 0.253], ["Si", 0.375, 0.375, 0.253], ["Si", 0.125, 0.625, 0.253], ["Si", 0.375, 0.875, 0.253], ["Si", 0.625, 0.125, 0.253], ["Si", 0.875, 0.375, 0.253], ["Si", 0.625, 0.625, 0.253], ["Si", 0.875, 0.875, 0.253], ["Si", 0.0, 0.0, 0.2169], ["Si", 0.25, 0.25, 0.2169], ["Si", 0.0, 0.5, 0.2169], ["Si", 0.25, 0.75, 0.2169], ["Si", 0.5, 0.0, 0.2169], ["Si", 0.75, 0.25, 0.2169], ["Si", 0.5, 0.5, 0.2169], ["Si", 0.75, 0.75, 0.2169], ["Si", 0.125, 0.375, 0.1807], ["Si", 0.375, 0.125, 0.1807], ["Si", 0.125, 0.875, 0.1807], ["Si", 0.375, 0.625, 0.1807], ["Si", 0.625, 0.375, 0.1807], ["Si", 0.875, 0.125, 0.1807], ["Si", 0.625, 0.875, 0.1807], ["Si", 0.875, 0.625, 0.1807], ["Si", 0.0, 0.25, 0.1446], ["Si", 0.25, 0.0, 0.1446], ["Si", 0.0, 0.75, 0.1446], ["Si", 0.25, 0.5, 0.1446], ["Si", 0.5, 0.25, 0.1446], ["Si", 0.75, 0.0, 0.1446], ["Si", 0.5, 0.75, 0.1446], ["Si", 0.75, 0.5, 0.1446], ["Si", 0.125, 0.125, 0.1084], ["Si", 0.375, 0.375, 0.1084], ["Si", 0.125, 0.625, 0.1084], ["Si", 0.375, 0.875, 0.1084], ["Si", 0.625, 0.125, 0.1084], ["Si", 0.875, 0.375, 0.1084], ["Si", 0.625, 0.625, 0.1084], ["Si", 0.875, 0.875, 0.1084], ["Si", 0.9982, 0.9997, 0.071], ["Si", 0.2493, 0.2521, 0.0726], ["Si", 0.9998, 0.5016, 0.0729], ["Si", 0.2503, 0.7512, 0.0729], ["Si", 0.4992, 0.002, 0.0746], ["Si", 0.7504, 0.2502, 0.072], ["Si", 0.5017, 0.5016, 0.0711], ["Si", 0.7512, 0.7501, 0.0709], ["Si", 0.127, 0.3797, 0.037], ["Si", 0.3793, 0.1279, 0.0388], ["Si", 0.1281, 0.8752, 0.036], ["Si", 0.3776, 0.6326, 0.0361], ["Si", 0.6313, 0.3789, 0.035], ["Si", 0.8725, 0.1248, 0.0345], ["Si", 0.6214, 0.8821, 0.0382], ["Si", 0.8827, 0.6269, 0.035], ["Si", 0.987, 0.27, 0.0018], ["Si", 0.272, 0.9893, 0.0033], ["Si", 0.0316, 0.7282, 0.9992], ["Si", 0.2354, 0.5236, 0.002], ["Si", 0.5171, 0.2344, 0.0022], ["Si", 0.7166, 0.0249, 0.0003], ["Si", 0.4774, 0.7856, 0.0015], ["Si", 0.7843, 0.4781, 0.9997], ["O", 0.0868, 0.027, 0.6205], ["O", 0.0968, 0.9943, 0.8635], ["O", 0.8139, 0.4517, 0.4977], ["O", 0.1541, 0.1801, 0.8323], ["O", 0.6339, 0.1315, 0.3728], ["O", 0.754, 0.2359, 0.6349], ["B", 0.8774, 0.7387, 0.6304], ["O", 0.632, 0.5012, 0.575], ["O", 0.169, 0.3691, 0.7994], ["O", 0.2866, 0.0522, 0.4197], ["O", 0.1313, 0.785, 0.5514], ["B", 0.9738, 0.8578, 0.9334], ["B", 0.3235, 0.3911, 0.6671], ["O", 0.9376, 0.0641, 0.7514], ["O", 0.125, 0.1183, 0.9149], ["B", 0.3834, 0.8124, 0.8837], ["B", 0.6855, 0.8327, 0.8015], ["B", 0.6486, 0.8013, 0.4859], ["B", 0.0551, 0.6016, 0.8353], ["B", 0.0729, 0.46, 0.5251], ["B", 0.6084, 0.375, 0.57], ["O", 0.5574, 0.7217, 0.4747], ["B", 0.923, 0.9053, 0.6724], ["B", 0.4969, 0.9112, 0.8318], ["O", 0.9529, 0.4578, 0.3972], ["B", 0.4203, 0.1368, 0.493], ["O", 0.8341, 0.3884, 0.6759], ["B", 0.7593, 0.5398, 0.927], ["O", 0.488, 0.3497, 0.5637], ["B", 0.1464, 0.247, 0.8012], ["B", 0.7128, 0.9975, 0.4567], ["O", 0.028, 0.5978, 0.8718], ["Zn", 0.23, 0.6149, 0.8882], ["O", 0.1177, 0.6153, 0.3733], ["O", 0.9737, 0.7875, 0.9636], ["O", 0.6169, 0.1312, 0.9884], ["O", 0.4837, 0.5317, 0.621], ["B", 0.9052, 0.6133, 0.8822], ["O", 0.4987, 0.4314, 0.8752], ["O", 0.7365, 0.5347, 0.9626], ["B", 0.1164, 0.2979, 0.6726], ["O", 0.8151, 0.2881, 0.393], ["O", 0.114, 0.1899, 0.5794], ["O", 0.9632, 0.663, 0.6101], ["O", 0.0995, 0.1936, 0.7711], ["O", 0.6497, 0.8482, 0.9179], ["O", 0.8698, 0.3843, 0.6016], ["B", 0.2471, 0.1694, 0.4259], ["B", 0.3743, 0.4394, 0.868], ["O", 0.1083, 0.1177, 0.3689], ["O", 0.3765, 0.872, 0.4445], ["O", 0.6298, 0.6279, 0.3751], ["O", 0.6919, 0.1213, 0.4523], ["B", 0.1314, 0.132, 0.951], ["Zn", 0.7712, 0.6035, 0.5078], ["O", 0.0523, 0.2132, 0.6523], ["O", 0.1187, 0.5027, 0.6223], ["O", 0.8175, 0.9548, 0.4401], ["O", 0.6475, 0.4216, 0.6481], ["B", 0.1018, 0.0079, 0.899], ["O", 0.6378, 0.9235, 0.4757], ["O", 0.7403, 0.7638, 0.5069], ["O", 0.971, 0.6456, 0.8122], ["O", 0.5996, 0.8324, 0.8275], ["O", 0.3381, 0.8264, 0.5681], ["O", 0.171, 0.5629, 0.8272], ["O", 0.3065, 0.4632, 0.9684], ["O", 0.3723, 0.8868, 0.9894], ["O", 0.0486, 0.3826, 0.6905], ["B", 0.3815, 0.9727, 0.4222], ["O", 0.8861, 0.8472, 0.7014], ["B", 0.0291, 0.091, 0.775], ["B", 0.169, 0.2498, 0.5468], ["O", 0.788, 0.7553, 0.802], ["B", 0.1601, 0.6633, 0.5456], ["B", 0.5313, 0.5661, 0.5888], ["O", 0.9503, 0.9396, 0.3915], ["O", 0.2845, 0.5126, 0.6684], ["O", 0.4767, 0.1335, 0.4605], ["O", 0.7822, 0.7997, 0.3974], ["O", 0.2131, 0.0641, 0.9701], ["O", 0.0738, 0.585, 0.5324], ["B", 0.8726, 0.1439, 0.729], ["B", 0.2194, 0.8676, 0.5628], ["O", 0.0523, 0.2129, 0.9666], ["O", 0.5453, 0.5132, 0.4583], ["O", 0.1328, 0.623, 0.9873], ["O", 0.5902, 0.3095, 0.4427], ["B", 0.6488, 0.1598, 0.7123], ["O", 0.2415, 0.2975, 0.6703], ["O", 0.8737, 0.5769, 0.9155], ["O", 0.8956, 0.3469, 0.4484], ["B", 0.7547, 0.8915, 0.933], ["O", 0.0789, 0.9084, 0.9212], ["B", 0.037, 0.0861, 0.6487], ["B", 0.4175, 0.2661, 0.5455], ["B", 0.5003, 0.6318, 0.4568], ["O", 0.4789, 0.9738, 0.3988], ["O", 0.6564, 0.2614, 0.6922], ["O", 0.6739, 0.5073, 0.9026], ["B", 0.2292, 0.4517, 0.82], ["O", 0.4454, 0.7652, 0.9135], ["B", 0.2036, 0.1564, 0.4896], ["B", 0.7208, 0.315, 0.6646], ["O", 0.8643, 0.8738, 0.9158], ["O", 0.4829, 0.6629, 0.5709], ["O", 0.8247, 0.664, 0.8589], ["O", 0.6805, 0.9081, 0.7726], ["O", 0.3945, 0.653, 0.4376], ["B", 0.3663, 0.7041, 0.5647], ["O", 0.0306, 0.4218, 0.4929], ["O", 0.4367, 0.9012, 0.8637], ["O", 0.7732, 0.6835, 0.6384], ["B", 0.8578, 0.6898, 0.8243], ["Zn", 0.8046, 0.9095, 0.7388], ["B", 0.5253, 0.4415, 0.6439], ["B", 0.5488, 0.7897, 0.9317], ["B", 0.9264, 0.3436, 0.6956], ["B", 0.5422, 0.4204, 0.4337], ["O", 0.3066, 0.0868, 0.4967], ["B", 0.1999, 0.5609, 0.6478], ["O", 0.9127, 0.2576, 0.722], ["O", 0.2613, 0.2587, 0.4001], ["O", 0.1851, 0.2004, 0.4556], ["O", 0.4963, 0.4743, 0.9378], ["O", 0.5456, 0.1197, 0.727], ["O", 0.157, 0.6801, 0.645], ["O", 0.6944, 0.2878, 0.576], ["O", 0.761, 0.0946, 0.7205], ["B", 0.3492, 0.765, 0.4277], ["Zn", 0.0404, 0.3471, 0.5993], ["O", 0.1275, 0.1931, 0.5153], ["B", 0.8491, 0.8986, 0.4097], ["O", 0.9187, 0.8523, 0.6392], ["O", 0.9719, 0.0262, 0.674], ["Zn", 0.7939, 0.5176, 0.6299], ["O", 0.5, 0.4411, 0.3997], ["O", 0.0415, 0.0184, 0.8044], ["B", 0.9132, 0.4104, 0.48], ["B", 0.1013, 0.0649, 0.8338], ["O", 0.7591, 0.9562, 0.9643], ["B", 0.4131, 0.4101, 0.9569], ["O", 0.4434, 0.3688, 0.6617], ["O", 0.4779, 0.1988, 0.5197], ["O", 0.1121, 0.3785, 0.5506], ["O", 0.3438, 0.4294, 0.8323], ["Zn", 0.5378, 0.0269, 0.7667], ["B", 0.0689, 0.6264, 0.6229], ["B", 0.1317, 0.0684, 0.5888], ["O", 0.2759, 0.7743, 0.3982], ["O", 0.885, 0.3715, 0.9889], ["O", 0.459, 0.9929, 0.8079], ["O", 0.2772, 0.622, 0.5536], ["B", 0.5878, 0.1894, 0.4524], ["O", 0.1928, 0.9888, 0.5674], ["O", 0.2889, 0.4592, 0.8932], ["B", 0.7764, 0.2978, 0.6041], ["O", 0.5551, 0.7477, 0.9665], ["B", 0.8882, 0.3638, 0.4134], ["B", 0.5541, 0.469, 0.9055], ["O", 0.2978, 0.2625, 0.5526], ["O", 0.2691, 0.7714, 0.8776], ["O", 0.4433, 0.2934, 0.9685]]}, "structure_after_r2scan": {"lattice_angstrom": [[10.88, 0.0, 0.0], [0.0, 10.88, 0.0], [0.0, 0.0, 37.625]], "sites_fractional": [["Si", 0.0193, 0.0079, 0.3558], ["Si", 0.2154, 0.2234, 0.3591], ["Si", 0.0133, 0.5187, 0.3598], ["Si", 0.2225, 0.7179, 0.3596], ["Si", 0.5248, 0.0364, 0.3618], ["Si", 0.74, 0.2328, 0.359], ["Si", 0.5371, 0.519, 0.3635], ["Si", 0.7289, 0.7379, 0.3609], ["Si", 0.1193, 0.3744, 0.3249], ["Si", 0.3741, 0.1297, 0.3262], ["Si", 0.1319, 0.8683, 0.323], ["Si", 0.3785, 0.6156, 0.3286], ["Si", 0.6317, 0.3775, 0.3251], ["Si", 0.874, 0.1194, 0.3234], ["Si", 0.619, 0.8801, 0.3266], ["Si", 0.8729, 0.6303, 0.3256], ["Si", 0.997, 0.2493, 0.2884], ["Si", 0.2552, 0.0, 0.2888], ["Si", 0.9986, 0.7505, 0.2883], ["Si", 0.2519, 0.4971, 0.2898], ["Si", 0.4999, 0.254, 0.2896], ["Si", 0.7472, 0.996, 0.2885], ["Si", 0.4961, 0.7489, 0.2906], ["Si", 0.7533, 0.5021, 0.2887], ["Si", 0.125, 0.125, 0.253], ["Si", 0.375, 0.375, 0.253], ["Si", 0.125, 0.625, 0.253], ["Si", 0.375, 0.875, 0.253], ["Si", 0.625, 0.125, 0.253], ["Si", 0.875, 0.375, 0.253], ["Si", 0.625, 0.625, 0.253], ["Si", 0.875, 0.875, 0.253], ["Si", 0.0, 0.0, 0.2169], ["Si", 0.25, 0.25, 0.2169], ["Si", 0.0, 0.5, 0.2169], ["Si", 0.25, 0.75, 0.2169], ["Si", 0.5, 0.0, 0.2169], ["Si", 0.75, 0.25, 0.2169], ["Si", 0.5, 0.5, 0.2169], ["Si", 0.75, 0.75, 0.2169], ["Si", 0.125, 0.375, 0.1807], ["Si", 0.375, 0.125, 0.1807], ["Si", 0.125, 0.875, 0.1807], ["Si", 0.375, 0.625, 0.1807], ["Si", 0.625, 0.375, 0.1807], ["Si", 0.875, 0.125, 0.1807], ["Si", 0.625, 0.875, 0.1807], ["Si", 0.875, 0.625, 0.1807], ["Si", 0.0, 0.25, 0.1446], ["Si", 0.25, 0.0, 0.1446], ["Si", 0.0, 0.75, 0.1446], ["Si", 0.25, 0.5, 0.1446], ["Si", 0.5, 0.25, 0.1446], ["Si", 0.75, 0.0, 0.1446], ["Si", 0.5, 0.75, 0.1446], ["Si", 0.75, 0.5, 0.1446], ["Si", 0.125, 0.125, 0.1084], ["Si", 0.375, 0.375, 0.1084], ["Si", 0.125, 0.625, 0.1084], ["Si", 0.375, 0.875, 0.1084], ["Si", 0.625, 0.125, 0.1084], ["Si", 0.875, 0.375, 0.1084], ["Si", 0.625, 0.625, 0.1084], ["Si", 0.875, 0.875, 0.1084], ["Si", 0.9972, 0.9995, 0.071], ["Si", 0.2491, 0.2513, 0.0725], ["Si", 0.0009, 0.4988, 0.0727], ["Si", 0.2491, 0.7512, 0.0732], ["Si", 0.4988, 0.0019, 0.0746], ["Si", 0.7502, 0.2491, 0.0719], ["Si", 0.5019, 0.5004, 0.0714], ["Si", 0.751, 0.7494, 0.0712], ["Si", 0.1263, 0.3753, 0.0358], ["Si", 0.3754, 0.1243, 0.0385], ["Si", 0.1248, 0.8728, 0.0359], ["Si", 0.3749, 0.6295, 0.0368], ["Si", 0.6287, 0.376, 0.0348], ["Si", 0.8692, 0.1215, 0.0338], ["Si", 0.6206, 0.8809, 0.0382], ["Si", 0.8779, 0.621, 0.0353], ["Si", 0.9845, 0.2651, 0.0012], ["Si", 0.2696, 0.984, 0.0029], ["Si", 0.0272, 0.7214, 0.001], ["Si", 0.2334, 0.5229, 0.0019], ["Si", 0.5124, 0.2321, 0.0026], ["Si", 0.7103, 0.0239, 0.9995], ["Si", 0.4742, 0.7828, 0.0034], ["Si", 0.782, 0.4716, 0.9992], ["O", 0.0484, 0.031, 0.6166], ["O", 0.0824, 0.962, 0.8648], ["O", 0.8025, 0.4431, 0.4984], ["O", 0.134, 0.1474, 0.8331], ["O", 0.6316, 0.1372, 0.3725], ["O", 0.7136, 0.2344, 0.6387], ["B", 0.8471, 0.7338, 0.6303], ["O", 0.5934, 0.5183, 0.5896], ["O", 0.1586, 0.3334, 0.7997], ["O", 0.2899, 0.0773, 0.4242], ["O", 0.1068, 0.8036, 0.5514], ["B", 0.9646, 0.8396, 0.9353], ["B", 0.2904, 0.3812, 0.6762], ["O", 0.907, 0.0347, 0.7537], ["O", 0.1057, 0.0939, 0.915], ["B", 0.3838, 0.7757, 0.8849], ["B", 0.685, 0.7984, 0.7993], ["B", 0.6653, 0.8219, 0.4772], ["B", 0.0579, 0.5743, 0.8359], ["B", 0.0452, 0.4796, 0.526], ["B", 0.5618, 0.3977, 0.579], ["O", 0.5822, 0.7728, 0.4532], ["B", 0.91, 0.8933, 0.6706], ["B", 0.4948, 0.8675, 0.8306], ["O", 0.9521, 0.4622, 0.3957], ["B", 0.4084, 0.1756, 0.4967], ["O", 0.8079, 0.369, 0.6819], ["B", 0.7553, 0.5202, 0.9261], ["O", 0.4414, 0.3878, 0.5704], ["B", 0.1256, 0.2144, 0.8022], ["B", 0.7226, 0.0288, 0.4519], ["O", 0.028, 0.5718, 0.8721], ["Zn", 0.2311, 0.5762, 0.8926], ["O", 0.1178, 0.6188, 0.3722], ["O", 0.957, 0.7741, 0.966], ["O", 0.6115, 0.1306, 0.9871], ["O", 0.4515, 0.5409, 0.6371], ["B", 0.9053, 0.5927, 0.8817], ["O", 0.4962, 0.4016, 0.8745], ["O", 0.7295, 0.523, 0.9614], ["B", 0.088, 0.2824, 0.6773], ["O", 0.8109, 0.2945, 0.3925], ["O", 0.0751, 0.2014, 0.578], ["O", 0.9316, 0.6468, 0.6133], ["O", 0.0699, 0.1636, 0.7728], ["O", 0.6444, 0.8297, 0.9192], ["O", 0.827, 0.3838, 0.6052], ["B", 0.2448, 0.1933, 0.4266], ["B", 0.3705, 0.4009, 0.8684], ["O", 0.1127, 0.117, 0.3691], ["O", 0.36, 0.883, 0.4434], ["O", 0.6318, 0.6315, 0.3749], ["O", 0.6929, 0.1516, 0.4519], ["B", 0.1213, 0.1174, 0.9507], ["Zn", 0.7371, 0.5913, 0.4962], ["O", 0.0283, 0.207, 0.6532], ["O", 0.0841, 0.4885, 0.6287], ["O", 0.8095, 0.9969, 0.4272], ["O", 0.6178, 0.4211, 0.6587], ["B", 0.0901, 0.9805, 0.9005], ["O", 0.6785, 0.948, 0.476], ["O", 0.7241, 0.7534, 0.5013], ["O", 0.9784, 0.6248, 0.8121], ["O", 0.6028, 0.796, 0.8261], ["O", 0.3042, 0.8422, 0.5764], ["O", 0.1695, 0.5257, 0.8278], ["O", 0.3045, 0.4724, 0.9665], ["O", 0.3715, 0.8829, 0.9889], ["O", 0.0196, 0.3584, 0.6976], ["B", 0.3743, 0.9873, 0.423], ["O", 0.8843, 0.8264, 0.6992], ["B", 0.9993, 0.0617, 0.7775], ["B", 0.1331, 0.2698, 0.5471], ["O", 0.7956, 0.7331, 0.7999], ["B", 0.1318, 0.6798, 0.5501], ["B", 0.4915, 0.5805, 0.6047], ["O", 0.9601, 0.9282, 0.3883], ["O", 0.2426, 0.4995, 0.6772], ["O", 0.4852, 0.1499, 0.4692], ["O", 0.7816, 0.806, 0.3969], ["O", 0.2089, 0.0543, 0.9689], ["O", 0.0513, 0.6033, 0.534], ["B", 0.8445, 0.1164, 0.7313], ["B", 0.1917, 0.885, 0.5648], ["O", 0.0472, 0.2038, 0.9658], ["O", 0.5772, 0.5532, 0.4535], ["O", 0.1301, 0.6211, 0.987], ["O", 0.5797, 0.3373, 0.4522], ["B", 0.6245, 0.1315, 0.7131], ["O", 0.2139, 0.2829, 0.6766], ["O", 0.8695, 0.5587, 0.9146], ["O", 0.893, 0.3558, 0.4473], ["B", 0.7475, 0.8807, 0.9336], ["O", 0.0739, 0.8812, 0.9229], ["B", 0.0104, 0.082, 0.6476], ["B", 0.377, 0.308, 0.5488], ["B", 0.5237, 0.6669, 0.4462], ["O", 0.4724, 0.9871, 0.3999], ["O", 0.629, 0.2424, 0.6974], ["O", 0.6741, 0.4781, 0.9013], ["B", 0.2221, 0.4126, 0.821], ["O", 0.4404, 0.7433, 0.9169], ["B", 0.192, 0.1865, 0.4899], ["B", 0.6929, 0.3059, 0.671], ["O", 0.8581, 0.8614, 0.9169], ["O", 0.4391, 0.6767, 0.588], ["O", 0.8282, 0.6456, 0.8576], ["O", 0.6678, 0.8658, 0.7689], ["O", 0.408, 0.6701, 0.4317], ["B", 0.328, 0.7184, 0.5769], ["O", 0.0191, 0.4463, 0.4919], ["O", 0.4403, 0.8576, 0.8632], ["O", 0.7378, 0.6889, 0.6376], ["B", 0.865, 0.6698, 0.8233], ["Zn", 0.793, 0.877, 0.7361], ["B", 0.4952, 0.4429, 0.6571], ["B", 0.545, 0.7725, 0.9342], ["B", 0.8967, 0.3214, 0.7019], ["B", 0.5544, 0.4427, 0.4351], ["O", 0.296, 0.1214, 0.4991], ["B", 0.1574, 0.5459, 0.6565], ["O", 0.8812, 0.2329, 0.7275], ["O", 0.2548, 0.2738, 0.3986], ["O", 0.1822, 0.2314, 0.4559], ["O", 0.4923, 0.4637, 0.9355], ["O", 0.5234, 0.0807, 0.7263], ["O", 0.1096, 0.6634, 0.6545], ["O", 0.6401, 0.3028, 0.5826], ["O", 0.739, 0.0652, 0.7185], ["B", 0.3469, 0.7779, 0.4242], ["Zn", 0.9976, 0.3491, 0.6008], ["O", 0.1056, 0.2161, 0.5141], ["B", 0.8492, 0.9096, 0.4045], ["O", 0.8946, 0.8473, 0.6368], ["O", 0.9561, 0.0144, 0.6734], ["Zn", 0.7403, 0.521, 0.6295], ["O", 0.5113, 0.4452, 0.401], ["O", 0.0115, 0.9895, 0.8069], ["B", 0.9045, 0.4157, 0.4791], ["B", 0.0794, 0.0335, 0.8355], ["O", 0.7491, 0.9564, 0.9626], ["B", 0.4074, 0.4085, 0.9565], ["O", 0.4134, 0.3669, 0.6737], ["O", 0.4454, 0.26, 0.5214], ["O", 0.0661, 0.3932, 0.552], ["O", 0.3358, 0.3846, 0.8332], ["Zn", 0.5216, 0.9812, 0.7647], ["B", 0.0317, 0.6101, 0.6296], ["B", 0.0975, 0.0805, 0.5865], ["O", 0.2701, 0.7845, 0.3957], ["O", 0.8841, 0.3675, 0.9874], ["O", 0.4485, 0.9435, 0.8063], ["O", 0.2404, 0.6364, 0.5648], ["B", 0.5876, 0.2135, 0.458], ["O", 0.1674, 0.0078, 0.5654], ["O", 0.2853, 0.4181, 0.8939], ["B", 0.7315, 0.3006, 0.6087], ["O", 0.5532, 0.737, 0.9692], ["B", 0.8862, 0.3701, 0.4119], ["B", 0.5523, 0.4454, 0.9043], ["O", 0.2587, 0.2911, 0.5559], ["O", 0.2726, 0.7278, 0.8776], ["O", 0.4324, 0.2943, 0.9704]]}, "definitions": "The barrier for holes is the channel's valence edge less the insulator's, and that for electrons is the insulator's conduction edge less the channel's. By our own rule, the glass's valence edge passes over one filled level for every 20 anions, which in oxides usually puts it 0.2 to 0.7 eV under the highest, and with nitrogen can put it further. Its conduction edge passes over up to as many empty levels that are spread over fewer than ten atoms.", "run_times": ["r²SCAN and HSE06 on the channel's crystal in our DFT code (8 atoms): 26 s on 16 vCPUs (Intel Xeon).", "melt, quench and vibrations of the glass with PET-MAD, 6 runs (130 atoms): 3,396 to 3,554 s each on 4 vCPUs (AMD EPYC).", "r²SCAN relaxation of the glass in our DFT code, 6 runs (130 atoms): 286 to 789 s each on 16 vCPUs (AMD EPYC).", "levels of the glass in our DFT code, once with HSE06 and twice with dielectric-dependent PBE0, 6 runs (130 atoms): 367 to 779 s each on 16 vCPUs (AMD EPYC, Intel Xeon).", "melt and quench of the insulator on the channel with PET-MAD, 10 runs (251 atoms): 706 to 3,174 s each on 16 vCPUs (AMD EPYC, Intel Xeon).", "r²SCAN relaxation of the stack in our DFT code, 10 runs (251 atoms): 131 to 275 s each on 16 vCPUs (AMD EPYC, Intel Xeon)."]}